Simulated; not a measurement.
{"formula": "PtBr", "space_group": "R-3m", "property": "electric field gradients and quadrupole couplings", "method": {"name": "r²SCAN+rVV10", "program": "dft", "known_error": "In our tests on 74 crystals, 83 quadrupole couplings of various elements lay typically 10% from the measured ones, and within 25% four times in five, though small ones can be far off."}, "notes": ["The gradients are for atoms at rest. Vzz is the tensor's principal value of largest size. A coupling is the size of eQVzz/h, for the isotope's tabulated quadrupole moment Q (Stone, IAEA, INDC(NDS)-0833, 2021).", "Spin–orbit coupling is left out, which can move the gradients at and beside Pt. In our tests it moved some heavy elements' by next to nothing, and Bi's in Bi₂Se₃ by over half."], "caution": "The crystal's structure or ground state is in some doubt; see the notes after the results.", "structure": {"cell": {"a": 3.694, "c": 22.352}, "sites": [["Pt", "6c", 0, 0, 0.1342], ["Br", "6c", 0, 0, 0.4025]], "relaxed_in": "r²SCAN+rVV10", "starting_structure": "a calculated one from the Alexandria database"}, "values": {"sites": {"Pt": {"Vzz_1e21_V_per_m2": null}, "Br": {"Vzz_1e21_V_per_m2": -2.8, "asymmetry": 0.0, "Vzz_axis": "along c", "isotope": "79Br", "quadrupole_coupling_size_MHz": 20.9, "highest_NQR_line_MHz": 10.4}}}, "ground_state": {"method": "r²SCAN+rVV10", "program": "dft", "energy_above_hull_meV_per_atom": 0, "magnetic_order": "none"}, "notes_on_the_results": {"notes": ["In 10²¹ V/m², Vzz comes out as −12.6 (asymmetry 0.00) at Pt. That isn't given as a value, since it's what is left of large parts that cancel, on which our codes have disagreed.", "By Löwdin's projections, Br's p orbital along the axis of Vzz holds 1.77 electrons, and the two across it 1.74 each on average. These counts move charge from anions to cations, so they compare only between sites with like neighbours, and to about 0.03 electron. In our tests an imbalance of under 0.2 electron followed the gradient poorly.", "The remaining notes are on the crystal's structure and ground state.", "In our tests on compounds of Rh, Ir, Pd, Pt or Au with oxygen or a halogen, so narrow a gap in r²SCAN+rVV10 was typically 45 to 65% narrower than HSE06's, which may itself be too wide."]}, "run_times": {"this_property": ["r²SCAN+rVV10 single point with electric field gradients (4 atoms, 400 k-points): 11 s on 4 vCPUs (Intel Xeon).", "r²SCAN+rVV10 single point (4 atoms, 400 k-points): 9 s on 4 vCPUs (Intel Xeon).", "Together these used 80 vCPU-seconds."]}}